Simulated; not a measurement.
{"formula": "Rb2ZrTe3O12", "space_group": "R-3m", "property": "orbital make-up of the electronic states", "method": {"name": "r²SCAN, with Löwdin's projections of the states", "program": "our DFT code", "known_error": "In our tests on 61 crystals, our DFT code and VASP agreed within 0.05 eV on a centre and 1 point on a share nine times in ten, but another choice of orbitals often changes a share by 10 to 60% of itself, and typically moves a centre by 0.1 eV, or by 0.3 for an early metal's d and 0.7 for a metal's p."}, "notes": ["Our DFT code projects the states on free atoms' orbitals, made orthogonal by Löwdin's method, and our own script averages over energy, so counts and shares are approximate.", "A shell's centre is the mean energy of the middle 80% of its filled states, over all its element's atoms, and its marks are the means around their 10% and 90% points. Its count includes its share of the bonds, so a formally empty shell has one too.", "What a shell has below the lowest energy that is counted, as in the 2s bands of N, O and F, is left out, so its count can be short.", "Energies are from the valence-band top, and states are counted down to −12 eV, or −17 for Rb 4p and Te 5s. A shell may have gaps between its marks, so its centre is a mean and needn't be a level. Weight in a distant band can pull a mark far out, and the centre too.", "The shares of the highest filled and the lowest empty state are means over any states that are degenerate with them. Those within 0.3 eV can differ, since a flatter band nearby can outweigh that state.", "The rest of the states lies in shells that aren't named, such as most elements' outer s, or in no orbital, as between the atoms. Most metals' empty p shells aren't projected on, so their neighbours' counts and shares take in part of that weight.", "These states are calculated without spin–orbit coupling, which would split Rb 4p and Te 5p.", "The remaining notes are on the crystal's structure and ground state.", "The gap in r²SCAN is typically 20 to 30% too narrow, by our tests."], "structure": {"cell": {"a": 7.23, "c": 18.184}, "sites": [["Rb", "6c", 0, 0, 0.3748], ["Zr", "3a", 0, 0, 0], ["Te", "9d", 0.5, 0, 0.5], ["O", "18h", 0.1315, 0.8685, 0.1877], ["O", "18h", 0.1347, 0.8653, 0.9339]], "relaxed_in": "r²SCAN", "starting_structure": "a calculated one from the Alexandria database"}, "values": {"filled_shells": {"Rb 4p": {"electrons_per_atom": 6.0, "centre_eV": -8.56, "lower_mark_eV": -8.6, "upper_mark_eV": -8.5}, "Zr 4d": {"electrons_per_atom": 1.8, "centre_eV": -3.04, "lower_mark_eV": -6.2, "upper_mark_eV": -1.0}, "Te 5s": {"electrons_per_atom": 0.6, "centre_eV": -9.65, "lower_mark_eV": -10.9, "upper_mark_eV": -6.2}, "Te 5p": {"electrons_per_atom": 1.2, "centre_eV": -5.58, "lower_mark_eV": -8.3, "upper_mark_eV": -3.2}, "O 2p": {"electrons_per_atom": 5.0, "centre_eV": -2.2, "lower_mark_eV": -6.0, "upper_mark_eV": -0.5}}, "shares_within_0.3_eV_of_the_valence_band_top_percent": {"O 2p": 97, "Zr 4d": 1, "the rest": 1}, "shares_within_0.3_eV_of_the_conduction_band_bottom_percent": {"O 2p": 40, "Te 5s": 32, "Zr 4d": 8, "the rest": 20}, "shares_of_the_highest_filled_state_percent": {"O 2p": 99, "the rest": 1}, "shares_of_the_lowest_empty_state_percent": {"O 2p": 39, "Te 5s": 32, "Zr 4d": 7, "the rest": 22}}, "ground_state": {"method": "r²SCAN", "program": "our DFT code", "energy_above_hull_meV_per_atom": 0, "magnetic_order": "none"}, "notes_on_the_results": {"notes": ["The highest energy at which Rb 4p holds most of the states is −8.42 eV, with no empty range between that and the next filled states."]}, "run_times": {"this_property": ["Our DFT code, r²SCAN single point with density of states (18 atoms, 5×5×5 k-mesh, 10×10×10 k-mesh for the density of states): 42 s on 16 vCPUs (Intel Xeon)."]}}